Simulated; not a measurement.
{"material": "CuAu(101) on Y₂SiO₅(−111) (X2 oxyorthosilicate structure)", "family": "metal films on oxides and halides", "design": {"metal": "CuAu(101)", "substrate": "Y2SiO5(-111)"}, "interface": "CuAu(101) on Y₂SiO₅(−111) (X2 oxyorthosilicate structure)", "metal_structure": "L1₀", "model": "A clean film on a clean face, at 0 K. It is strained to a common cell with at least six of its atoms to a layer, and never to a smaller one or a multiple of that, even where the two lattices match, so it usually meets the face at many different sites. The work of adhesion is the work to part them, or twice the metal's surface energy if that is less. The contact angle follows from it by the Young–Dupré equation.", "method": "r²SCAN+rVV10 with PAW at 450 eV, in the DFT code. The learned potential PET-MAD searched for the face's reconstruction and the film's placing, and DFT relaxed the lowest that it found, with the ceramic's lower half held and the film's outer layers rigid. There is no dipole correction. Each material's crystal and surface energy, and an insulator's band edges, were calculated once beforehand, and aren't among this design's timed runs.", "check_against_measurements": {"summary": "The work of adhesion was compared with published wetting, mostly read at second hand (Harding 1970, Ogino 1973, Li 1992, Gladkikh 2015, and others). Nearly all is of liquid drops, whose works were divided by 0.78, the median ratio of the liquids' measured tensions to the calculated surface energies. On 46 pairs, changes were 0.73 J/m² off, against 0.84 for predicting none, but changes of substrate alone were no better than predicting none, and Fe, Co and Ni on silica came out about 1 J/m² too low. So the least change is supported only for a change of metal. A single contact angle, fitted to all pairs, does better, at 0.60. Pairs that reacted in the laboratory were left out, though some are allowed here, such as Ti on MgO. The angle was not scored, and the height and the barrier are unchecked. Three pairs that were found later, on Y₂O₃ and BaTiO₃, were missed by 0.4 to 0.6 J/m², and leave those figures nearly as they are. Only 16 of the listed crystals were compared, so the rest are unchecked, as are films of Sb, Bi and compounds.", "properties": {"work of adhesion": {"bar": "missed, with an error in a change of 0.73 J/m² where at most 0.45 was allowed, and 73% of signs right where 80% were needed", "least_change_taken_as_resolved": "0.8 J/m²"}}, "failed": {"a work of adhesion's change between two substrates": "an error in a change of 0.68 J/m², against a bar of 0.45 and 0.60 for predicting no change"}}, "warnings": ["The film is perfectly ordered, and none of its elements is let gather at a face. Its contact angle is only formal."], "work_of_adhesion_J_per_m2": 0.99, "work_to_part_J_per_m2": 0.99, "work_to_part_before_sides_relax_J_per_m2": 1.18, "work_to_part_by_PET_MAD_J_per_m2": 0.7, "given_back_as_sides_relax_J_per_m2": {"film": 0.09, "ceramic": 0.11}, "contact_angle_degrees": 107, "metal_surface_energy_J_per_m2": 1.41, "ceramic_surface_energy_mean_of_both_faces_J_per_m2": 1.4, "first_layer_above_highest_ceramic_atom_angstrom": 2.1, "first_layer_to_nearest_ceramic_atom": {"Au–O": {"least_angstrom": 2.85, "mean_angstrom": 3.37, "film_atoms": 6, "film_atoms_near_the_least": 1, "near_means_within_angstrom": 0.35}, "Au–Y": {"least_angstrom": 2.86, "mean_angstrom": 3.59, "film_atoms": 6, "film_atoms_near_the_least": 2, "near_means_within_angstrom": 0.35}, "Au–Si": {"least_angstrom": 3.43, "mean_angstrom": 4.54, "film_atoms": 6, "film_atoms_near_the_least": 2, "near_means_within_angstrom": 0.35}, "Cu–O": {"least_angstrom": 1.94, "mean_angstrom": 2.92, "film_atoms": 6, "film_atoms_near_the_least": 2, "near_means_within_angstrom": 0.35}, "Cu–Y": {"least_angstrom": 3.03, "mean_angstrom": 3.64, "film_atoms": 6, "film_atoms_near_the_least": 2, "near_means_within_angstrom": 0.35}, "Cu–Si": {"least_angstrom": 3.27, "mean_angstrom": 4.39, "film_atoms": 6, "film_atoms_near_the_least": 1, "near_means_within_angstrom": 0.35}}, "in_the_top_angstrom_of_a_cell_of_the_bare_face": "4 O and 2 Y", "area_angstrom2": 75.7, "film_principal_strains": [0.0515, -0.07], "angle_as_laid_between_film_shortest_in_plane_bond_and_face_shortest_repeat_degrees": 60.5, "k_mesh": [3, 3, 1], "electron_barrier_with_HSE06_edges_eV": 3.55, "ceramic_HSE06_gap_on_its_mesh_eV": 6.59, "barrier_range_over_the_middle_atoms_eV": 0.66, "barrier_definition": "The bulk's HSE06 conduction edge, lined up on the electrostatic potential at the slab's middle atoms, less the slab's r²SCAN+rVV10 Fermi level. The range is the span of those atoms' line-ups. That span is between single sites of a thin, relaxed slab, and isn't the mean's error. In 173 test designs the innermost atoms alone moved the mean by at most about 0.25 eV.", "bulk_HSE06_and_r2SCAN_edges_seconds_on_16_CPUs": 223, "crystals": ["Y₂SiO₅ is indexed in C2/c, with a = 14.403 Å, b = 6.693 Å, c = 10.373 Å, β = 122.2°, as DFT relaxed it. It started from the Crystallography Open Database's entry 1542007, which PET-MAD relaxed first.", "CuAu is indexed in P4/mmm, with a = 2.845 Å, c = 3.533 Å, as DFT relaxed it. It started from the Crystallography Open Database's entry 9004223, which PET-MAD relaxed first."], "structure_relaxed_by_PET_MAD": {"cell_angstrom": [[0.085, 7.94, 0.0], [-9.538, 0.0, 0.0], [0.0, 0.0, 30.604]], "elements": ["O", "O", "Y", "O", "O", "Y", "O", "Si", "O", "Y", "Y", "O", "O", "O", "Si", "O", "O", "Si", "O", "O", "O", "Y", "Y", "O", "Si", "O", "Y", "O", "O", "Y", "O", "O", "O", "O", "Y", "O", "O", "Y", "O", "Si", "O", "Y", "Y", "O", "O", "O", "Si", "O", "O", "Si", "O", "O", "O", "Y", "Y", "O", "Si", "O", "Y", "O", "O", "Y", "O", "O", "Cu", "Cu", "Cu", "Cu", "Cu", "Cu", "Au", "Au", "Au", "Au", "Au", "Au", "Cu", "Cu", "Cu", "Cu", "Cu", "Cu", "Au", "Au", "Au", "Au", "Au", "Au", "Cu", "Cu", "Cu", "Cu", "Cu", "Cu", "Au", "Au", "Au", "Au", "Au", "Au", "Cu", "Cu", "Cu", "Cu", "Cu", "Cu", "Au", "Au", "Au", "Au", "Au", "Au"], "positions_angstrom": [[-7.999, 5.93, 5.5], [-3.49, 0.671, 5.676], [-0.515, 5.414, 5.823], [-5.55, 6.91, 6.27], [-6.074, 1.439, 6.547], [-7.879, 0.114, 6.346], [-2.186, 4.026, 6.318], [-4.835, 0.364, 6.511], [-0.557, 7.296, 6.732], [-6.557, 5.156, 7.059], [-1.949, 1.122, 7.151], [-9.173, 1.95, 7.126], [-9.205, 4.611, 7.642], [-4.619, 4.204, 7.642], [-2.986, 4.218, 7.715], [-4.214, 0.438, 8.06], [-7.638, 6.921, 8.176], [-8.74, 3.122, 8.179], [-7.147, 3.366, 8.405], [-2.71, 2.829, 8.592], [-2.463, 5.534, 8.537], [-0.366, 6.321, 9.042], [-5.153, 2.339, 9.008], [-1.608, 0.215, 9.237], [-7.025, 7.272, 9.664], [-9.395, 2.911, 9.652], [-3.55, 7.168, 9.814], [-5.685, 6.387, 9.869], [-6.86, 0.904, 9.85], [-1.734, 2.018, 10.497], [-8.217, 6.623, 10.564], [-3.86, 1.212, 10.728], [-5.649, 3.344, 10.963], [-1.236, 5.768, 11.088], [-7.744, 2.485, 11.154], [-2.674, 3.591, 11.851], [-3.744, 6.061, 11.877], [-5.896, 5.291, 11.911], [-0.081, 1.564, 12.013], [-2.409, 5.155, 12.044], [-7.901, 4.257, 12.472], [-4.343, 2.182, 12.69], [-9.091, 6.063, 12.664], [-6.999, 6.914, 13.241], [-6.732, 1.686, 13.028], [-2.355, 1.116, 13.228], [-0.762, 1.357, 13.467], [-1.782, 5.48, 13.538], [-5.376, 4.088, 13.716], [-6.496, 0.328, 13.942], [-4.869, 0.287, 14.048], [-0.246, 7.812, 14.02], [-0.332, 2.54, 14.505], [-7.607, 3.309, 14.575], [-2.837, 7.283, 14.6], [-8.868, 5.119, 14.924], [-4.62, 4.134, 15.182], [-7.3, 0.684, 15.306], [-1.529, 4.302, 15.436], [-3.412, 3.053, 15.032], [-3.849, 5.524, 15.485], [-8.781, 7.073, 15.815], [-5.924, 3.78, 16.126], [-1.391, 6.573, 16.198], [-1.318, 11.77, 18.406], [-6.051, 11.776, 18.094], [-1.362, 9.197, 18.351], [-6.146, 9.148, 18.277], [-1.402, 6.538, 18.147], [-6.161, 6.536, 18.361], [-3.625, 10.487, 18.233], [-8.522, 10.499, 18.198], [-3.806, 7.864, 18.256], [-8.445, 7.879, 18.54], [-3.643, 13.148, 18.337], [-8.396, 13.137, 18.34], [-3.2, 11.811, 20.584], [-7.959, 11.803, 20.597], [-3.236, 9.189, 20.577], [-7.98, 9.233, 20.674], [-3.262, 6.53, 20.588], [-8.035, 6.486, 20.683], [-0.785, 10.49, 20.662], [-5.603, 10.505, 20.504], [-0.904, 7.839, 20.58], [-5.61, 7.853, 20.631], [-0.806, 13.149, 20.583], [-5.575, 13.13, 20.568], [-0.269, 11.818, 22.888], [-5.038, 11.818, 22.888], [-0.297, 9.172, 22.888], [-5.066, 9.172, 22.888], [-0.326, 6.525, 22.888], [-5.094, 6.525, 22.888], [-2.667, 10.495, 22.888], [-7.436, 10.495, 22.888], [-2.696, 7.848, 22.888], [-7.464, 7.848, 22.888], [-2.639, 13.142, 22.888], [-7.408, 13.142, 22.888], [-2.145, 11.818, 25.104], [-6.914, 11.818, 25.104], [-2.173, 9.172, 25.104], [-6.942, 9.172, 25.104], [-2.202, 6.525, 25.104], [-6.97, 6.525, 25.104], [0.225, 10.495, 25.104], [-4.544, 10.495, 25.104], [0.197, 7.848, 25.104], [-4.572, 7.848, 25.104], [0.253, 13.142, 25.104], [-4.515, 13.142, 25.104]]}, "structure_relaxed_by_DFT": {"cell_angstrom": [[0.085, 7.94, 0.0], [-9.538, 0.0, 0.0], [0.0, 0.0, 30.604]], "elements": ["O", "O", "Y", "O", "O", "Y", "O", "Si", "O", "Y", "Y", "O", "O", "O", "Si", "O", "O", "Si", "O", "O", "O", "Y", "Y", "O", "Si", "O", "Y", "O", "O", "Y", "O", "O", "O", "O", "Y", "O", "O", "Y", "O", "Si", "O", "Y", "Y", "O", "O", "O", "Si", "O", "O", "Si", "O", "O", "O", "Y", "Y", "O", "Si", "O", "Y", "O", "O", "Y", "O", "O", "Cu", "Cu", "Cu", "Cu", "Cu", "Cu", "Au", "Au", "Au", "Au", "Au", "Au", "Cu", "Cu", "Cu", "Cu", "Cu", "Cu", "Au", "Au", "Au", "Au", "Au", "Au", "Cu", "Cu", "Cu", "Cu", "Cu", "Cu", "Au", "Au", "Au", "Au", "Au", "Au", "Cu", "Cu", "Cu", "Cu", "Cu", "Cu", "Au", "Au", "Au", "Au", "Au", "Au"], "positions_angstrom": [[-7.999, 5.93, 5.5], [-3.49, 0.671, 5.676], [-0.515, 5.414, 5.823], [-5.55, 6.91, 6.27], [-6.074, 1.439, 6.547], [-7.879, 0.114, 6.346], [-2.186, 4.026, 6.318], [-4.835, 0.364, 6.511], [-0.557, 7.296, 6.732], [-6.557, 5.156, 7.059], [-1.949, 1.122, 7.151], [-9.173, 1.95, 7.126], [-9.205, 4.611, 7.642], [-4.619, 4.204, 7.642], [-2.986, 4.218, 7.715], [-4.214, 0.438, 8.06], [-7.638, 6.921, 8.176], [-8.74, 3.122, 8.179], [-7.147, 3.366, 8.405], [-2.71, 2.829, 8.592], [-2.463, 5.534, 8.537], [-0.366, 6.321, 9.042], [-5.153, 2.339, 9.008], [-1.608, 0.215, 9.237], [-7.025, 7.272, 9.664], [-9.395, 2.911, 9.652], [-3.55, 7.168, 9.814], [-5.685, 6.387, 9.869], [-6.86, 0.904, 9.85], [-1.734, 2.018, 10.497], [-8.217, 6.623, 10.564], [-3.86, 1.212, 10.728], [-5.642, 3.345, 10.96], [-1.222, 5.756, 11.085], [-7.74, 2.49, 11.149], [-2.668, 3.59, 11.857], [-3.742, 6.053, 11.856], [-5.891, 5.289, 11.904], [-0.076, 1.561, 12.005], [-2.403, 5.157, 12.042], [-7.89, 4.26, 12.462], [-4.337, 2.182, 12.684], [-9.082, 6.065, 12.652], [-6.994, 6.907, 13.261], [-6.722, 1.678, 13.012], [-2.348, 1.12, 13.235], [-0.753, 1.351, 13.463], [-1.781, 5.496, 13.533], [-5.368, 4.082, 13.707], [-6.482, 0.33, 13.94], [-4.856, 0.289, 14.037], [-0.236, 7.81, 14.022], [-0.316, 2.537, 14.494], [-7.59, 3.301, 14.562], [-2.826, 7.292, 14.621], [-8.847, 5.105, 14.901], [-4.618, 4.148, 15.177], [-7.282, 0.699, 15.307], [-1.509, 4.298, 15.407], [-3.403, 3.072, 15.038], [-3.872, 5.552, 15.484], [-8.733, 7.053, 15.786], [-5.927, 3.79, 16.11], [-1.355, 6.544, 16.189], [-1.335, 11.782, 18.405], [-6.049, 11.783, 18.056], [-1.37, 9.183, 18.321], [-6.172, 9.156, 18.247], [-1.4, 6.531, 18.128], [-6.176, 6.546, 18.335], [-3.626, 10.497, 18.235], [-8.536, 10.502, 18.215], [-3.792, 7.871, 18.317], [-8.468, 7.873, 18.516], [-3.648, 13.157, 18.315], [-8.4, 13.135, 18.333], [-3.222, 11.814, 20.552], [-7.981, 11.798, 20.568], [-3.261, 9.192, 20.564], [-8.007, 9.235, 20.629], [-3.294, 6.519, 20.573], [-8.065, 6.483, 20.645], [-0.817, 10.485, 20.621], [-5.617, 10.504, 20.465], [-0.921, 7.835, 20.546], [-5.651, 7.852, 20.584], [-0.823, 13.148, 20.555], [-5.598, 13.126, 20.516], [-0.25, 11.814, 22.811], [-5.019, 11.814, 22.811], [-0.279, 9.167, 22.811], [-5.047, 9.167, 22.811], [-0.307, 6.52, 22.811], [-5.076, 6.52, 22.811], [-2.649, 10.49, 22.811], [-7.418, 10.49, 22.811], [-2.677, 7.844, 22.811], [-7.446, 7.844, 22.811], [-2.62, 13.137, 22.811], [-7.389, 13.137, 22.811], [-2.126, 11.814, 25.027], [-6.895, 11.814, 25.027], [-2.155, 9.167, 25.027], [-6.924, 9.167, 25.027], [-2.183, 6.52, 25.027], [-6.952, 6.52, 25.027], [0.244, 10.49, 25.027], [-4.525, 10.49, 25.027], [0.215, 7.844, 25.027], [-4.553, 7.844, 25.027], [0.272, 13.137, 25.027], [-4.497, 13.137, 25.027]]}, "run_times": ["search of a film's placings with PET-MAD (112 atoms): 106 s on 16 vCPUs (AMD EPYC).", "r²SCAN+rVV10 relaxation of a slab, 5 runs (48 to 112 atoms): 52 to 266 s each on 16 vCPUs (AMD EPYC).", "r²SCAN+rVV10 levels of a slab (112 atoms): 84 s on 16 vCPUs (AMD EPYC)."]}